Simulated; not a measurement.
{"formula": "Al2TeS2", "space_group": "I4_1md", "property": "surface energy and band edges", "of": {"face": "(1 0 1)", "terminations": ["Te, with S at 0.82 Å beneath it as cut", "Al, with 3 S at 1.43 Å beneath it as cut"]}, "method": {"name": "r²SCAN+rVV10 on a slab", "program": "dft"}, "notes": ["The cut breaks 2.3 Al–S (2.27 Å) and 2.3 Al–Te (2.56 Å) bonds per nm², for the two new faces together.", "The slab's two sides differ, so its energy and stress are their means, and any pair of numbers is in the order of the terminations.", "The slab is bare and stoichiometric. A learned potential (PET-OMat) chose its cut.", "The values leave out spin–orbit coupling.", "The remaining notes are on the crystal's structure and ground state.", "The gap in r²SCAN+rVV10 is typically 20 to 30% too narrow, by our tests."], "caution": "Some of these results are doubtful; see the notes after them.", "structure": {"cell": {"a": 7.061, "c": 10.098}, "sites": [["Al", "8b", 0, 0.2178, 0], ["Te", "4a", 0, 0, 0.5903], ["S", "8b", 0, 0.2592, 0.2234]], "relaxed_in": "r²SCAN+rVV10", "starting_structure": "a calculated one, made by putting other elements into a structure from the Materials Project or the Crystallography Open Database and relaxing it with the learned potential PET-OMat", "slab": {"atoms": 40, "thickness_A": 23.1, "surface_cell": {"a": 7.06, "b": 7.1, "gamma": 119.8}}}, "values": {"mean_surface_energy_J_per_m2": null, "ionisation_energy_eV": null, "electron_affinity_eV": null}, "ground_state": {"method": "r²SCAN+rVV10", "program": "dft", "energy_above_hull_meV_per_atom": 0, "magnetic_order": "none"}, "notes_on_the_results": {"notes": ["As cut, the slab has an electric field inside, from a polar cut or from charge that passes between its sides, and it wasn't relaxed. Another termination of this face needn't have one. Such a field tilts a slab's levels, and makes its energy depend on its thickness. So its figures are unreliable, and none is given as a value."], "on_the_method": {"known_error": "None applies, since it gives no value."}}, "run_times": {"this_property": ["The learned potential PET-OMat, first guess at the structure, which DFT may not use (10 atoms): 9 s on 4 vCPUs (AMD EPYC).", "The learned potential PET-OMat, screening and relaxations of candidate slabs, 4 runs (at most 128 atoms): from 98 s (1 face) to 11 min (12 faces) on 16 vCPUs (AMD EPYC), summing to 17 min.", "r²SCAN+rVV10 relaxation in a fixed cell, 4 runs (cell with vacuum): from 21 s (30 atoms, 9 k-points, 6 steps) to 37 s (50 atoms, 9 k-points, 6 steps) on 16 vCPUs (AMD EPYC), summing to 2.0 min.", "r²SCAN+rVV10 single point, 14 runs: from 14 s (30 atoms, 9 k-points, cell with vacuum) to 4.2 min (80 atoms, 40 k-points, cell with vacuum) on 16 vCPUs (AMD EPYC), summing to 12 min.", "r²SCAN+rVV10 single point, 7 runs: from 10 s (10 atoms, 45 k-points) to 32 s (30 atoms, 4 k-points, cell with vacuum) on 4 vCPUs (AMD EPYC), summing to 2.1 min.", "r²SCAN+rVV10 single point with band energies, 2 runs (50 atoms, cell with vacuum): 49 s (9 k-points, bands at 20 k-points) and 50 s (6 k-points, bands at 14 k-points) on 16 vCPUs (AMD EPYC).", "r²SCAN+rVV10 single point with band energies (10 atoms, 3×3×3 k-mesh, bands at 1 k-point): 7 s on 4 vCPUs (AMD EPYC).", "HSE06 single point with band energies (10 atoms, 3×3×3 k-mesh, bands at 3 k-points): 12 s on 16 vCPUs (AMD EPYC).", "HSE06 single point, 2 runs (30 atoms, 4 k-points, cell with vacuum): 32 to 39 s each on 16 vCPUs (AMD EPYC).", "Together these used 9.4 vCPU-hours.", "These runs were for 6 cuts of its faces together."]}}